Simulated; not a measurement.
{"formula": "V2O3", "space_group": "R-3c", "property": "relaxed structure and ground state", "method": {"name": "RPBE", "program": "dft", "in_general": "The crystal is relaxed with density functional theory in a plane-wave PAW code, using RPBE, a GGA functional, with spin. DFT starts from a learned potential's guess (PET-MAD or PET-OMat) where that lies near the starting structure, and from the starting structure too where the guess goes far. A few collinear magnetic orders are tried wherever a moment survives, and the relaxation keeps the starting symmetry unless such an order lowers it. All this is at 0 K, for perfectly ordered crystals, without zero-point energy, spin–orbit coupling, a Hubbard U or long-range dispersion forces.", "caveats": ["The ground state's runs didn't search the filling of the open d or f shell, so a state of lower energy, perhaps with a gap, may have been missed."]}, "caution": "Some of these results are doubtful; see the notes after them.", "structure": {"cell": {"a": 4.956, "c": 14.365}, "sites": [["V", "12c", 0, 0, 0.1562], ["O", "18e", 0.3185, 0, 0.25]], "relaxed_in": "RPBE", "starting_structure": "a measured one from the Crystallography Open Database", "before_relaxation": {"space_group": "R-3c", "cell": {"a": 4.942, "c": 14.016}, "sites": [["V", "12c", 0, 0, 0.1533], ["O", "18e", 0.3198, 0, 0.25]]}}, "values": {"volume_Å3_per_atom": 10.18, "density_g_per_cm3": 4.89, "formation_energy_eV_per_atom": -2.109, "band_gap_eV": 0.0, "magnetic_order": "antiferromagnetic", "net_spin_moment_μB_per_formula_unit": 0.0, "largest_atomic_spin_moment_μB": 1.25}, "measured": ["Measured at an unlisted temperature: a = 4.942 Å and c = 14.016 Å (Rozier et al., Zeitschrift für anorganische und allgemeine Chemie 628, 1236, 2002; COD 1532124). The relaxed volume is 3.1% larger. In the measured cell, the relaxed fractional coordinates put every atom within 0.05 Å of its measured place."], "notes_on_the_results": {"notes": ["Relaxed V₂O₃: space group R-3c, 10 atoms in the primitive cell, 10.18 Å³ per atom, 4.89 g/cm³", "Neighbours: V has 6 O (3 at 1.99 and 3 at 2.08 Å) [VO₆ octahedron, angles 82 to 95°]. O has 4 V (2 at 1.99 and 2 at 2.08 Å). The shortest V–V distance is 2.70 Å.", "Formation energy: −2.109 eV per atom, from bcc V (space group Im-3m) and O₂ molecules.", "Magnetism: undecided, since the states that were compared may fill their orbitals differently. The results here are for the one that ends lowest, which is antiferromagnetic, with no net moment. Spins are opposed in all of the V–V pairs at 2.70 Å and in 1/3 at 2.88 Å. The moments within atomic spheres, whose radii are about 0.4 of each atom's shortest bond and so grow with it, are V ±1.25 μB.", "This is the lowest state found from 16 collinear starts. On the structure relaxed from parallel spins, rougher runs with fewer k-points give the states these energies in meV per V, by the share of V–V pairs that are opposed: this order (all at 2.78 Å, 1/3 at 2.93 Å and 2/3 at 3.75 Å), −33; all at 2.78 Å, half at 2.93 Å and half at 3.75 Å, −33; all at 2.78 Å, 2/3 at 2.93 Å and 1/3 at 3.75 Å, −31; none at 2.78 Å, 2/3 at 2.93 Å and 2/3 at 3.75 Å, −23; parallel (1.5 μB on V), 0. With each relaxed and with the full k-points, this state lies 61 meV per V below parallel spins. The list leaves out further states, from −19.1 up.", "This order drops a symmetry axis through the V ions, whose partly filled d level can then take a filling of its orbitals that parallel spins may have missed. So its difference from parallel spins may not be a coupling of the spins and isn't counted as one, and the order is in doubt.", "This order strains the crystal by up to 0.3% and shifts atoms by up to 0.04 Å, which is averaged out in the structure above. Before that averaging, V has 6 O at 1.96 to 2.09 Å.", "Band gap (RPBE): none, so it is a metal. The density of states at the Fermi level, averaged over about 0.1 eV, is 0.44 per eV per atom."], "on_the_method": {"caveats": ["This order drops a symmetry axis through the V ions, whose partly filled d level can then take a filling of its orbitals that parallel spins may have missed. So its difference from parallel spins may not be a coupling of the spins and isn't counted as one, and the order is in doubt."]}}, "run_times": {"this_calculation": ["RPBE single point, 20 runs: from 3 s (10 atoms, 200 k-points, light settings) to 31 s (10 atoms, 1,024 k-points, spin-polarised) on 4 vCPUs, summing to 4.4 min.", "RPBE single point, 2 runs (20 atoms, 512 k-points, spin-polarised): 44 to 51 s each on 16 vCPUs (AMD EPYC).", "RPBE relaxation, 4 runs (spin-polarised): from 40 s (10 atoms, 432 k-points, 7 steps) to 2.6 min (20 atoms, 200 k-points, 6 steps) on 16 vCPUs, summing to 5.8 min.", "RPBE single point with band energies (20 atoms, 512 k-points, bands at 324 k-points, spin-polarised): 1.9 min on 16 vCPUs (AMD EPYC).", "Together these used 2.8 vCPU-hours."]}}